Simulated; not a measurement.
{"series": "Ions by the loss of tBu from GaMeₙ(tBu), in the gas", "what_changes": "the number of Me ligands, n", "about": "These values are gathered from the members' own records, and the series may have further members that aren't given here. A pair of members is compared in the methods that have both. The methods disagree on it if two put it in opposite orders, each by more than any stated margin, and it's otherwise too close to tell if one is within that margin. Signs are counted likewise. A percentage is null where the mean size is within the margin. Agreement between methods doesn't show that they're right.", "quantities": [{"quantity": "the threshold at 0 K of dissociative attachment, with the electron on what is lost, in eV", "methods_and_checks": ["A threshold is the least energy that an electron has to bring for the parts at rest, with no barrier or resonance calculated, and a negative one means that the step gives out energy. Single points in PySCF, in a triple-zeta basis with diffuse functions (quadruple zeta for CCSD(T)), on ωB97X-D3(BJ) structures, with a shared spin–orbit shift and, unless the value is vertical, zero-point energy. A member may never have been made. Each ion has the lowest form that any start reached. Other isomers weren't searched for, and may lie lower. Thresholds of attachment aren't checked against measurements."], "members": [{"member": "e⁻ + Ga(tBu) → Ga + tBu⁻", "ωB97M-V": 2.26, "PBE0-D3(BJ)": 2.28, "r²SCAN-D4": 2.15, "B2GP-PLYP-D3(BJ)": 2.35, "CCSD(T)": 2.24}, {"member": "e⁻ + GaMe(tBu) → GaMe + tBu⁻", "ωB97M-V": 1.04, "PBE0-D3(BJ)": 1.17, "r²SCAN-D4": 1.16, "B2GP-PLYP-D3(BJ)": 1.14, "CCSD(T)": 1.01}, {"member": "e⁻ + GaMe2(tBu) → GaMe2 + tBu⁻", "ωB97M-V": 2.86, "PBE0-D3(BJ)": 2.79, "r²SCAN-D4": 2.65, "B2GP-PLYP-D3(BJ)": 2.89, "CCSD(T)": 2.87}], "agreement": {"margin": 0.05, "all methods": {"on_each_member's_sign": {"agree": 3, "disagree": 0}, "on_each_pair's_order": {"agree": 3, "disagree": 0}}, "PBE0-D3(BJ) against ωB97M-V": {"on_each_member's_sign": {"agree": 3, "disagree": 0}, "on_each_pair's_order": {"agree": 3, "disagree": 0}, "mean_difference": 0.0267, "mean_absolute_difference_as_percent_of_the_mean_size": 3.6, "mean_absolute_difference_in_changes_between_members_as_percent_of_their_mean_size": 11.0}, "r²SCAN-D4 against ωB97M-V": {"on_each_member's_sign": {"agree": 3, "disagree": 0}, "on_each_pair's_order": {"agree": 3, "disagree": 0}, "mean_difference": -0.0667, "mean_absolute_difference_as_percent_of_the_mean_size": 7.1, "mean_absolute_difference_in_changes_between_members_as_percent_of_their_mean_size": 18.1}, "B2GP-PLYP-D3(BJ) against ωB97M-V": {"on_each_member's_sign": {"agree": 3, "disagree": 0}, "on_each_pair's_order": {"agree": 3, "disagree": 0}, "mean_difference": 0.0733, "mean_absolute_difference_as_percent_of_the_mean_size": 3.6, "mean_absolute_difference_in_changes_between_members_as_percent_of_their_mean_size": 3.8}, "CCSD(T) against ωB97M-V": {"on_each_member's_sign": {"agree": 3, "disagree": 0}, "on_each_pair's_order": {"agree": 3, "disagree": 0}, "mean_difference": -0.0133, "mean_absolute_difference_as_percent_of_the_mean_size": 1.0, "mean_absolute_difference_in_changes_between_members_as_percent_of_their_mean_size": 2.2}}}, {"quantity": "the threshold at 0 K of dissociative ionisation, in eV", "methods_and_checks": ["A threshold is the least energy that an electron has to bring for the parts at rest, with no barrier or resonance calculated, and a negative one means that the step gives out energy. Single points in PySCF, in a triple-zeta basis with diffuse functions (quadruple zeta for CCSD(T)), on ωB97X-D3(BJ) structures, with a shared spin–orbit shift and, unless the value is vertical, zero-point energy. A member may never have been made. Each ion has the lowest form that any start reached. Other isomers weren't searched for, and may lie lower. The check that follows covers only the members that are marked as within it. On 16 measured thresholds of dissociative ionisation (of halomethanes, three hydrides and three carbonyls), ωB97M-V is off by a mean of 0.25 eV (2.1%), which passes the limit of 3% that was set beforehand, as do its trends."], "members": [{"member": "e⁻ + Ga(tBu) → Ga⁺ + tBu + 2 e⁻", "ωB97M-V": 8.04, "PBE0-D3(BJ)": 8.07, "r²SCAN-D4": 8.08, "B2GP-PLYP-D3(BJ)": 8.15, "CCSD(T)": 8.2}, {"member": "e⁻ + GaMe(tBu) → GaMe⁺ + tBu + 2 e⁻", "ωB97M-V": 8.71, "PBE0-D3(BJ)": 8.65, "r²SCAN-D4": 8.65, "B2GP-PLYP-D3(BJ)": 8.76, "CCSD(T)": 8.88}, {"member": "e⁻ + GaMe2(tBu) → GaMe2⁺ + tBu + 2 e⁻", "ωB97M-V": 8.61, "PBE0-D3(BJ)": 8.46, "r²SCAN-D4": 8.42, "B2GP-PLYP-D3(BJ)": 8.62, "CCSD(T)": 8.81}], "agreement": {"margin": 0.05, "all methods": {"on_each_member's_sign": {"agree": 3, "disagree": 0}, "on_each_pair's_order": {"agree": 3, "disagree": 0}}, "PBE0-D3(BJ) against ωB97M-V": {"on_each_member's_sign": {"agree": 3, "disagree": 0}, "on_each_pair's_order": {"agree": 3, "disagree": 0}, "mean_difference": -0.06, "mean_absolute_difference_as_percent_of_the_mean_size": 0.9, "mean_absolute_difference_in_changes_between_members_as_percent_of_their_mean_size": 26.9}, "r²SCAN-D4 against ωB97M-V": {"on_each_member's_sign": {"agree": 3, "disagree": 0}, "on_each_pair's_order": {"agree": 3, "disagree": 0}, "mean_difference": -0.07, "mean_absolute_difference_as_percent_of_the_mean_size": 1.1, "mean_absolute_difference_in_changes_between_members_as_percent_of_their_mean_size": 34.3}, "B2GP-PLYP-D3(BJ) against ωB97M-V": {"on_each_member's_sign": {"agree": 3, "disagree": 0}, "on_each_pair's_order": {"agree": 3, "disagree": 0}, "mean_difference": 0.0567, "mean_absolute_difference_as_percent_of_the_mean_size": 0.7, "mean_absolute_difference_in_changes_between_members_as_percent_of_their_mean_size": 14.9}, "CCSD(T) against ωB97M-V": {"on_each_member's_sign": {"agree": 3, "disagree": 0}, "on_each_pair's_order": {"agree": 3, "disagree": 0}, "mean_difference": 0.177, "mean_absolute_difference_as_percent_of_the_mean_size": 2.1, "mean_absolute_difference_in_changes_between_members_as_percent_of_their_mean_size": 6.0}}}, {"quantity": "the threshold at 0 K of dissociative attachment, with the electron on what remains, in eV", "methods_and_checks": ["A threshold is the least energy that an electron has to bring for the parts at rest, with no barrier or resonance calculated, and a negative one means that the step gives out energy. Single points in PySCF, in a triple-zeta basis with diffuse functions (quadruple zeta for CCSD(T)), on ωB97X-D3(BJ) structures, with a shared spin–orbit shift and, unless the value is vertical, zero-point energy. A member may never have been made. Each ion has the lowest form that any start reached. Other isomers weren't searched for, and may lie lower. Thresholds of attachment aren't checked against measurements."], "members": [{"member": "e⁻ + Ga(tBu) → Ga⁻ + tBu", "note": "One determinant may give only part of the spin–orbit lowering of the free Ga⁻, so thresholds that produce it may be too high.", "ωB97M-V": 1.95, "PBE0-D3(BJ)": 1.7, "r²SCAN-D4": 1.5, "B2GP-PLYP-D3(BJ)": 2.03, "CCSD(T)": 1.98}, {"member": "e⁻ + GaMe2(tBu) → GaMe2⁻ + tBu", "ωB97M-V": 1.75, "PBE0-D3(BJ)": 1.66, "r²SCAN-D4": 1.54, "B2GP-PLYP-D3(BJ)": 1.81, "CCSD(T)": 1.81}], "agreement": {"margin": 0.05, "all methods": {"on_each_member's_sign": {"agree": 2, "disagree": 0}, "on_each_pair's_order": {"agree": 0, "disagree": 0, "too_close_to_tell": 1}}, "PBE0-D3(BJ) against ωB97M-V": {"on_each_member's_sign": {"agree": 2, "disagree": 0}, "on_each_pair's_order": {"agree": 0, "disagree": 0, "too_close_to_tell": 1}, "mean_difference": -0.17, "mean_absolute_difference_as_percent_of_the_mean_size": 9.2, "mean_absolute_difference_in_changes_between_members_as_percent_of_their_mean_size": 80.0}, "r²SCAN-D4 against ωB97M-V": {"on_each_member's_sign": {"agree": 2, "disagree": 0}, "on_each_pair's_order": {"agree": 0, "disagree": 0, "too_close_to_tell": 1}, "mean_difference": -0.33, "mean_absolute_difference_as_percent_of_the_mean_size": 17.8, "mean_absolute_difference_in_changes_between_members_as_percent_of_their_mean_size": 120.0}, "B2GP-PLYP-D3(BJ) against ωB97M-V": {"on_each_member's_sign": {"agree": 2, "disagree": 0}, "on_each_pair's_order": {"agree": 1, "disagree": 0}, "mean_difference": 0.07, "mean_absolute_difference_as_percent_of_the_mean_size": 3.8, "mean_absolute_difference_in_changes_between_members_as_percent_of_their_mean_size": 10.0}, "CCSD(T) against ωB97M-V": {"on_each_member's_sign": {"agree": 2, "disagree": 0}, "on_each_pair's_order": {"agree": 1, "disagree": 0}, "mean_difference": 0.045, "mean_absolute_difference_as_percent_of_the_mean_size": 2.4, "mean_absolute_difference_in_changes_between_members_as_percent_of_their_mean_size": 15.0}}}]}